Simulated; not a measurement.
{"formula": "Sn4As3", "space_group": "R-3m", "property": "orbital make-up of the electronic states", "method": {"name": "r²SCAN+rVV10, with Löwdin's projections of the states", "program": "our DFT code", "known_error": "In our tests on 61 crystals, our DFT code and VASP agreed within 0.05 eV on a centre and 1 point on a share nine times in ten, but another choice of orbitals often changes a share by 10 to 60% of itself, and typically moves a centre by 0.1 eV, or by 0.3 for an early metal's d and 0.7 for a metal's p."}, "notes": ["Our DFT code projects the states on free atoms' orbitals, made orthogonal by Löwdin's method, and our own script averages over energy, so counts and shares are approximate.", "A shell's centre is the mean energy of the middle 80% of its filled states, over all its element's atoms, and its marks are the means around their 10% and 90% points. Its count includes its share of the bonds, so a formally empty shell has one too.", "Energies are from the Fermi level, and states are counted down to −17 eV. A shell may have gaps between its marks, so its centre is a mean and needn't be a level. Weight in a distant band can pull a mark far out, and the centre too.", "Densities of states are of both spins, and are converged to about 5%, except beside narrow peaks and in dips. Those at the Fermi level are averaged over about 0.1 eV, so beside a steep edge they take in its tail.", "The rest of the states lies in shells that aren't named, such as most elements' outer s, or in no orbital, as between the atoms.", "These states are calculated without spin–orbit coupling, which would split Sn 5p."], "structure": {"cell": {"a": 4.092, "c": 36.105}, "sites": [["Sn", "6c", 0, 0, 0.1357], ["Sn", "6c", 0, 0, 0.289], ["As", "3a", 0, 0, 0], ["As", "6c", 0, 0, 0.4297]], "relaxed_in": "r²SCAN+rVV10", "starting_structure": "a calculated one from the Materials Project"}, "values": {"filled_shells": {"Sn 5s": {"electrons_per_atom": 1.6, "centre_eV": -6.57, "lower_mark_eV": -10.5, "upper_mark_eV": -1.5}, "Sn 5p": {"electrons_per_atom": 2.1, "centre_eV": null, "lower_mark_eV": null, "upper_mark_eV": -0.9}, "As 4s": {"electrons_per_atom": 1.6, "centre_eV": -10.89, "lower_mark_eV": -12.5, "upper_mark_eV": -5.3}, "As 4p": {"electrons_per_atom": 3.6, "centre_eV": -3.31, "lower_mark_eV": -7.5, "upper_mark_eV": -0.9}}, "states_at_the_fermi_level_per_eV_per_atom": 0.26, "mean_states_per_eV_per_atom_in_ranges_from_the_fermi_level": {"−1.5 to 0 eV": 0.43, "−0.3 to 0 eV": 0.34, "0 to 0.3 eV": 0.23, "0 to 1.5 eV": 0.33}, "shares_at_the_fermi_level_percent": {"As 4p": 40, "Sn 5p": 33, "Sn 5s": 21, "As 4s": 3, "the rest": 2}, "states_at_the_fermi_level_per_eV_per_atom_of_its_element": {"Sn 5s": 0.093, "Sn 5p": 0.15, "As 4s": 0.021, "As 4p": 0.24}}, "ground_state": {"method": "r²SCAN+rVV10", "program": "our DFT code", "energy_above_hull_meV_per_atom": 0, "magnetic_order": "none"}, "notes_on_the_results": {"notes": ["Part of Sn 5p lies far down, among the s bands, which pull its lower mark down to −11.0 eV, and can pull its centre too, which comes out at −3.91 eV, so neither is given as a value.", "Within 1.5 eV of the Fermi level the density of states, per eV and atom and averaged over about 0.1 eV, is highest (0.65) at the upper end of that range. Within 1.5 eV of the Fermi level it is lowest (0.18) at +0.30 eV."]}, "run_times": {"this_property": ["Our DFT code, r²SCAN+rVV10 single point with density of states (7 atoms, 10×10×10 k-mesh, 19×19×19 k-mesh for the density of states): 20 s on 16 vCPUs (AMD EPYC)."]}}